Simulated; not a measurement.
{"formula": "Tl2Hg3Se4", "space_group": "C2/c", "property": "an insulator's gap by self-consistent GW, with excitons in the screening", "method": {"name": "QSGW with the vertex, starting from the crystal as relaxed in r²SCAN+rVV10", "program": "VASP 6.6.1; our DFT code", "as_run": ["QSGW with the vertex, by VASP on top of our DFT code's G₀W₀, on the structure that r²SCAN+rVV10 relaxed in our DFT code, without spin–orbit coupling or phonons. Starting from HSE06, the levels and orbitals are iterated in both G and the screening, first plainly and then with the attraction between electrons and holes in the screening."], "by_quantity": ["band gap, least direct gap: QSGW with the vertex"], "in_general": "Quasiparticle self-consistent GW, with a vertex that adds the attraction between electrons and holes to its screening, and so removes most of plain QSGW's excess. A like method missed measured gaps by 0.3 eV on average over 101 crystals (Großmann and colleagues, 2025). Spin–orbit coupling and phonons, which both narrow gaps, are left out. Our DFT code calculates the first step and VASP the further cycles. Our own scripts extrapolate the first step in plane waves and k-points, add the cycles' change, corrected for their coarse mesh, and interpolate onto denser bands.", "caveats": ["The vertex's step is from 3 k-points, with 86 filled bands and 38 empty ones. The numerical error is about ±0.17 eV, its largest part from the vertex's bands and cycles."]}, "notes": ["QSGW with the vertex, by VASP on top of our DFT code's G₀W₀, on the structure that r²SCAN+rVV10 relaxed in our DFT code, without spin–orbit coupling or phonons. Starting from HSE06, the levels and orbitals are iterated in both G and the screening, first plainly and then with the attraction between electrons and holes in the screening.", "The attraction between electrons and holes makes the electrons screen more strongly, and that is what narrows the gap."], "values": {"band_gap_by_QSGW_with_the_vertex_in_eV": 1.96, "least_direct_gap_by_QSGW_with_the_vertex_in_eV": 2.12}, "structure": {"cell": {"a": 12.01, "b": 6.972, "c": 13.282, "beta": 116.2}, "sites": [["Tl", "8f", 0.1661, 0.0861, 0.0472], ["Hg", "4e", 0, 0.1349, 0.25], ["Hg", "8f", 0.0572, 0.3802, 0.6528], ["Se", "8f", 0.0987, 0.3597, 0.4325], ["Se", "8f", 0.1839, 0.1026, 0.7624]], "relaxed_in": "r²SCAN+rVV10", "starting_structure": "a measured one from the Crystallography Open Database"}, "notes_on_the_results": {"notes": ["Band gap by QSGW with the vertex: 1.96 eV, indirect, from a point near k = (0.87, 0.32, −0.32) to Γ. The least direct gap is 2.12 eV, at Γ. Here k is in the reciprocal axes of the conventional cell.", "Between the two edge states HSE06 gives a gap of 1.78 eV, one step of GW from it gives 2.06, QSGW gives 2.09 and QSGW with the vertex gives 1.96.", "Spin–orbit coupling narrows r²SCAN's gap by 0.02 eV, which isn't included."], "on_the_method": {"uncertainty_of_the_calculation": {"band gap": "0.17 eV"}}}, "run_times": {"this_calculation": ["Our DFT code, G₀W₀@HSE06 quasiparticle energies with their ground state (18 atoms, 2×2×2 k-mesh, 1,283 bands, 100 eV screening cutoff): 2.7 min on 16 vCPUs (Intel Xeon).", "Our DFT code, G₀W₀@HSE06 quasiparticle energies with their ground state (18 atoms, 15 k-points, 1,283 bands, 100 eV screening cutoff): 1.7 min on 60 vCPUs (AMD EPYC).", "Our DFT code, G₀W₀@r²SCAN quasiparticle energies with their ground state, 2 runs (18 atoms, 1 k-point): 19 s (1,283 bands, 100 eV screening cutoff) and 32 s (1,385 bands, 105 eV screening cutoff) on 4 vCPUs (AMD EPYC).", "Our DFT code, G₀W₀@r²SCAN quasiparticle energies with their ground state (18 atoms, 1 k-point, 2,567 bands, 165 eV screening cutoff): 15 s on 16 vCPUs (AMD EPYC).", "Our DFT code, G₀W₀@r²SCAN quasiparticle energies with their ground state (18 atoms, 1 k-point, 4,916 bands, 260 eV screening cutoff): 49 s on 60 vCPUs (AMD EPYC).", "Our DFT code, r²SCAN+rVV10 single point with band energies, 2 runs (18 atoms, 24 k-points): 10 s (bands at 1 k-point) and 14 s (bands at 5 k-points) on 4 vCPUs (AMD EPYC).", "Our DFT code, r²SCAN single point (18 atoms, 24 k-points): 13 s on 4 vCPUs (AMD EPYC).", "Our DFT code, r²SCAN single point (18 atoms, 81 k-points): 30 s on 16 vCPUs (Intel Xeon).", "Our DFT code, r²SCAN single point with band energies, 2 runs (18 atoms, 24 k-points): 36 s (bands at 34 k-points) and 71 s (bands at 55 k-points) on 16 vCPUs (Intel Xeon).", "Our DFT code, r²SCAN single point with band energies, 2 runs (18 atoms, 24 k-points): 11 s (bands at 2 k-points) and 28 s (bands at 15 k-points) on 4 vCPUs (AMD EPYC).", "Our DFT code, r²SCAN+SOC single point with band energies (18 atoms, 24 k-points, with a search for the band edges over many further k-points): 63 s on 16 vCPUs (Intel Xeon)."]}}